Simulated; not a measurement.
{"formula": "La3Zn2Al4", "space_group": "C2/m", "property": "electric field gradients and quadrupole couplings", "method": {"name": "r²SCAN", "program": "dft", "known_error": "In our tests on 74 crystals, none a known magnet or with a U, 83 quadrupole couplings lay typically 10% from the measured ones, but small ones can be far off, and in four salts with nearly degenerate d orbitals Fe's Mössbauer splittings were mostly 1.6 to 3 times too large."}, "notes": ["The gradients are for atoms at rest. Vzz is the tensor's principal value of largest size. A coupling is the size of eQVzz/h, for the isotope's tabulated quadrupole moment Q (Stone, IAEA, INDC(NDS)-0833, 2021). A site's number counts its element's sites in the structure's order.", "The gradients are those of the magnetic state, whose order, uneven filling of the orbitals or slight distortion can give a site a gradient or an asymmetry that the structure's symmetry forbids. Where it makes a site's atoms differ, the largest is given. An NQR line leaves out the hyperfine field of that order, which would split it."], "caution": "Some of these results are doubtful; see the notes after them.", "structure": {"cell": {"a": 11.229, "b": 4.594, "c": 8.876, "beta": 106.79}, "sites": [["La", "2a", 0, 0, 0], ["La", "4i", 0.3496, 0, 0.3251], ["Zn", "4i", 0.3552, 0, 0.69], ["Al", "4i", 0.0805, 0, 0.4076], ["Al", "4i", 0.275, 0, 0.9373]], "relaxed_in": "r²SCAN", "starting_structure": "a calculated one from the Alexandria database"}, "values": {"sites": {"La1": {"Vzz_1e21_V_per_m2": -7.04, "asymmetry": 0.04, "isotope": "139La", "quadrupole_coupling_size_MHz": 35.1, "highest_NQR_line_MHz": 7.51}, "La2": {"Vzz_1e21_V_per_m2": 4.47, "asymmetry": 0.07, "isotope": "139La", "quadrupole_coupling_size_MHz": 22.3, "highest_NQR_line_MHz": 4.77}, "Zn": {"Vzz_1e21_V_per_m2": 5.55, "asymmetry": 0.13, "isotope": "67Zn", "quadrupole_coupling_size_MHz": 16.4, "highest_NQR_line_MHz": 4.9}, "Al1": {"Vzz_1e21_V_per_m2": 2.16, "asymmetry": 0.51, "Vzz_axis": "at 86° to its shortest bond (to Zn)", "isotope": "27Al", "quadrupole_coupling_size_MHz": 7.64, "highest_NQR_line_MHz": 2.19}, "Al2": {"Vzz_1e21_V_per_m2": -0.52, "asymmetry": 0.51, "Vzz_axis": "towards a neighbouring Zn", "isotope": "27Al", "quadrupole_coupling_size_MHz": 1.83, "highest_NQR_line_MHz": 0.524}}}, "ground_state": {"method": "r²SCAN", "program": "dft", "energy_above_hull_meV_per_atom": 38, "magnetic_order": "ferromagnetic", "kind_of_order_is_decided_in_this_method": false}, "notes_on_the_results": {"notes": ["By Löwdin's projections, Al1's p orbital along the axis of Vzz holds 0.80 electrons, and the two across it 0.90 each on average; Al2's p orbital along the axis of Vzz holds 0.90 electrons, and the two across it 0.81 each on average. These counts move charge from anions to cations, so they compare only between sites with like neighbours, and to about 0.03 electron. In our tests an imbalance of under 0.2 electron followed the gradient poorly.", "At La1, La2 and Zn, a coarser mesh of k-points may change the gradient by up to a quarter, or by 0.04 × 10²¹ V/m² where it is small.", "The remaining notes are on the crystal's structure and ground state.", "DFT often gives a metal weak moments that the real one lacks, so this one's may not be real."]}, "run_times": {"this_property": ["r²SCAN single point with electric field gradients, 2 runs (9 atoms, spin-polarised): 77 s (972 k-points) and 2.2 min (1,920 k-points) on 16 vCPUs (AMD EPYC).", "r²SCAN single point (9 atoms, 480 k-points, spin-polarised): 46 s on 16 vCPUs (AMD EPYC).", "Together these used 69 vCPU-minutes."]}}